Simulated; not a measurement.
{"material": "amorphous AlN on monolayer MoS₂", "family": "amorphous insulators on monolayer channels", "design": {"channel": "MoS2", "host": "Al", "guest": null, "share": 0.3, "nitrogen": 1}, "what": "one periodic stack of amorphous AlN and monolayer MoS₂, with two interfaces", "formula": "Al79Mo12H8N81OS24", "method": "A stack is periodic, with one perfect trigonal prismatic sheet of 12 formula units between the two faces of a film of the insulator. The film was melted and quenched alone by the learned potential PET-MAD, with every mass set to 25 u, and four hydrogens on each face, which extra anions balance (two H₂O in an oxide). Restraints kept it within 21 Å, the anions apart, and each hydrogen on an anion near its face. That potential, with D3's dispersion, laid the sheet on the film and set the stack's height. Then r²SCAN+rVV10 relaxed its atoms for up to about eight steps at Γ, and r²SCAN at one other k-point lined up the sheet and the film's middle by the potentials at their atoms. The insulator's edges are medians over 6 cells of the glass alone, which PET-MAD quenched and r²SCAN relaxed. They are from PBE0 with 1/ε∞ of exact exchange, in one snapshot of PET-MAD's zero-point and 300 K vibrations. The sheet is cut from the 2H crystal, as r²SCAN+rVV10 relaxes that. Its edges are the free sheet's in HSE06, each moved as spin–orbit coupling moves r²SCAN's. The code is our DFT code, but for the crystal, the spin–orbit shifts and the glass's ε∞, which are VASP's.", "check_against_measurements": {"summary": "This method failed its check, against 20 barriers for holes by photoemission on MoS₂ and WS₂ of one or more layers. A change of insulator was 1.31 eV off (root mean square), where 0.5 was allowed and predicting no change gives 1.28. The values were 1.0 eV off, and the worst, one each of TiO₂ and ZnO, 2.5 eV. Three changes of channel on silica were 0.95 eV off, against 0.57. Six conduction edges by internal photoemission were from 0.4 eV too low to 1.4 eV too high. These figures are from before hydrogen was tethered to the anions in the melt. The channel's gap, which the barrier for electrons subtracts, is unchecked, as are the density, the permittivity and the bonds.", "properties": {}}, "caveats": ["The barriers rest on the dipoles of the film's faces, which the potential and the assumed amount of hydrogen set, and the standard errors leave that out. The potential feels no long-range field, and nothing keeps a film unpolarised. So a stack's barriers are for the film's middle, between faces whose own can differ by 2 eV. An insulator that is grown on a sheet may meet it quite differently, and its screening of the sheet's gap isn't included.", "A stack has a gap if r²SCAN gives it over 0.3 eV at its one k-point. The others are averaged in, and the mean is unsound if they are the majority.", "By our own rule, a cell is partly crystallised if its cations' strongest Bragg peak is over half a perfect crystal's. Glassy ones have 0.15 to 0.4 of it, and some lie between.", "The hybrid's gaps of these glasses can miss those of real films by about 2 eV either way. Silica's is 9.9 eV against a measured 8.9 (Afanas'ev and Stesmans, 2000).", "The quick quench leaves defects in some films, such as molecules of water, or silicon with under four anions."], "this_stack": {"electron_barrier_ev": 1.109, "hole_barrier_ev": 0.441, "r2scan_gap_at_one_k_point_ev": 0.832}, "mean_of_all_stacks": {"electron_barrier_ev": 1.31, "hole_barrier_ev": 0.24, "percent_with_a_gap": 68.75}, "partly_crystallised": false, "strongest_bragg_peak_of_the_cations": 0.203, "closest_pair_across_without_hydrogen": {"atoms": "S–N", "angstrom": 3.0}, "hydrogens_on_no_anion": 0, "quench_ps": 13.8, "structure_from_learned_potential": {"lattice_angstrom": [[11.0, 0.0, 0.0], [-5.5, 9.526, 0.0], [0.0, 0.0, 26.74]], "sites_fractional": [["Mo", 0.1841, 0.6774, 0.049], ["S", 0.8513, 0.3458, 0.9912], ["S", 0.8509, 0.3448, 0.1077], ["Mo", 0.3511, 0.0126, 0.0489], ["S", 0.0173, 0.6776, 0.991], ["S", 0.0204, 0.6821, 0.1072], ["Mo", 0.1847, 0.1786, 0.0489], ["S", 0.8515, 0.8451, 0.9901], ["S", 0.851, 0.8466, 0.1061], ["Mo", 0.3504, 0.5113, 0.0499], ["S", 0.0192, 0.18, 0.9902], ["S", 0.0175, 0.1781, 0.1069], ["Mo", 0.5191, 0.8468, 0.0494], ["S", 0.1839, 0.5107, 0.9914], ["S", 0.1827, 0.511, 0.1075], ["Mo", 0.5171, 0.3444, 0.0489], ["S", 0.1852, 0.0126, 0.9905], ["S", 0.1844, 0.0125, 0.1067], ["Mo", 0.6867, 0.6785, 0.049], ["S", 0.3511, 0.3459, 0.991], ["S", 0.3506, 0.3442, 0.1076], ["Mo", 0.8514, 0.0125, 0.048], ["S", 0.5204, 0.6783, 0.993], ["S", 0.5211, 0.6809, 0.107], ["Mo", 0.6847, 0.178, 0.0491], ["S", 0.3512, 0.8459, 0.9914], ["S", 0.3491, 0.8451, 0.1065], ["Mo", 0.8509, 0.512, 0.0497], ["S", 0.5181, 0.1784, 0.9907], ["S", 0.5186, 0.1785, 0.107], ["Mo", 0.0183, 0.8462, 0.0485], ["S", 0.6849, 0.511, 0.9909], ["S", 0.6822, 0.5108, 0.1068], ["Mo", 0.0175, 0.345, 0.0492], ["S", 0.6838, 0.0119, 0.9903], ["S", 0.6873, 0.0136, 0.1067], ["Al", 0.5895, 0.7092, 0.5168], ["N", 0.5896, 0.3733, 0.531], ["Al", 0.9802, 0.0634, 0.5596], ["Al", 0.1132, 0.7144, 0.4129], ["N", 0.3955, 0.8021, 0.7261], ["N", 0.9685, 0.2683, 0.7378], ["Al", 0.4217, 0.8695, 0.4822], ["Al", 0.3291, 0.4943, 0.4536], ["N", 0.5938, 0.8458, 0.2758], ["N", 0.1465, 0.2352, 0.569], ["Al", 0.349, 0.8147, 0.8639], ["N", 0.9629, 0.6843, 0.2985], ["N", 0.5171, 0.9304, 0.4199], ["N", 0.6858, 0.7519, 0.4551], ["Al", 0.6639, 0.1096, 0.819], ["Al", 0.7591, 0.3603, 0.5923], ["O", 0.9992, 0.314, 0.3617], ["N", 0.4011, 0.3292, 0.8117], ["Al", 0.2567, 0.6158, 0.7458], ["N", 0.4934, 0.0616, 0.3114], ["Al", 0.9092, 0.2628, 0.5187], ["Al", 0.5158, 0.3542, 0.6625], ["N", 0.8414, 0.9348, 0.7672], ["Al", 0.3588, 0.2503, 0.3896], ["N", 0.3137, 0.1848, 0.492], ["N", 0.8237, 0.0105, 0.3875], ["N", 0.1811, 0.9817, 0.3109], ["N", 0.6956, 0.6932, 0.5706], ["N", 0.5543, 0.4928, 0.7089], ["N", 0.7413, 0.388, 0.3092], ["Al", 0.3644, 0.1241, 0.2915], ["Al", 0.5947, 0.6012, 0.4055], ["Al", 0.2616, 0.7804, 0.6803], ["N", 0.7218, 0.5715, 0.3731], ["N", 0.64, 0.1592, 0.5954], ["Al", 0.4482, 0.1935, 0.8112], ["Al", 0.6735, 0.2073, 0.3326], ["Al", 0.6515, 0.0433, 0.5402], ["Al", 0.8751, 0.0824, 0.4528], ["N", 0.103, 0.0706, 0.836], ["N", 0.6694, 0.2594, 0.3986], ["Al", 0.521, 0.6622, 0.2995], ["N", 0.2362, 0.664, 0.8101], ["Al", 0.8063, 0.162, 0.625], ["N", 0.3392, 0.0642, 0.3987], ["N", 0.5273, 0.724, 0.6444], ["N", 0.0685, 0.7271, 0.5862], ["N", 0.4806, 0.1816, 0.6888], ["N", 0.2364, 0.5687, 0.5876], ["Al", 0.4339, 0.5407, 0.6735], ["Al", 0.9841, 0.3289, 0.8083], ["N", 0.7182, 0.5901, 0.7962], ["Al", 0.2487, 0.2056, 0.6158], ["N", 0.2804, 0.4771, 0.7161], ["N", 0.7528, 0.1281, 0.4821], ["Al", 0.2519, 0.5453, 0.854], ["N", 0.4088, 0.3045, 0.3206], ["Al", 0.0345, 0.7356, 0.7198], ["Al", 0.0442, 0.0009, 0.2762], ["Al", 0.5965, 0.0183, 0.2646], ["N", 0.6279, 0.5954, 0.272], ["N", 0.8453, 0.1114, 0.5663], ["Al", 0.8894, 0.7446, 0.5707], ["Al", 0.3475, 0.9443, 0.2111], ["N", 0.6354, 0.2662, 0.8045], ["Al", 0.5909, 0.4971, 0.5797], ["N", 0.353, 0.6279, 0.2019], ["Al", 0.9308, 0.0404, 0.8204], ["N", 0.1472, 0.3664, 0.8385], ["N", 0.7436, 0.9919, 0.6641], ["Al", 0.4062, 0.9528, 0.369], ["N", 0.3124, 0.5377, 0.3027], ["N", 0.4151, 0.5142, 0.5165], ["N", 0.3216, 0.0318, 0.7767], ["Al", 0.5373, 0.4793, 0.7771], ["N", 0.329, 0.0927, 0.596], ["Al", 0.4754, 0.08, 0.6304], ["Al", 0.2767, 0.4291, 0.5696], ["N", 0.2074, 0.7711, 0.2377], ["Al", 0.1506, 0.9917, 0.3786], ["Al", 0.4055, 0.7392, 0.5928], ["N", 0.9137, 0.3654, 0.6341], ["Al", 0.2872, 0.0773, 0.7124], ["Al", 0.7842, 0.4425, 0.3809], ["N", 0.0084, 0.8199, 0.4043], ["N", 0.3784, 0.8779, 0.6266], ["Al", 0.1556, 0.7991, 0.3034], ["N", 0.3564, 0.6752, 0.8975], ["N", 0.4055, 0.4021, 0.6195], ["N", 0.859, 0.5871, 0.2138], ["N", 0.8688, 0.8718, 0.307], ["Al", 0.7743, 0.4564, 0.7953], ["N", 0.8761, 0.743, 0.6972], ["Al", 0.8149, 0.7176, 0.2551], ["Al", 0.8829, 0.74, 0.3494], ["N", 0.0215, 0.7762, 0.7855], ["N", 0.2474, 0.7681, 0.3574], ["Al", 0.8911, 0.8205, 0.4594], ["Al", 0.8422, 0.7648, 0.7688], ["Al", 0.5027, 0.7981, 0.2138], ["Al", 0.2158, 0.899, 0.6098], ["N", 0.9354, 0.474, 0.8284], ["N", 0.7943, 0.4244, 0.7257], ["N", 0.6909, 0.4591, 0.6286], ["Al", 0.7462, 0.551, 0.6918], ["Al", 0.2675, 0.3488, 0.3026], ["N", 0.9509, 0.519, 0.4246], ["N", 0.9378, 0.9141, 0.6061], ["Al", 0.035, 0.742, 0.2143], ["N", 0.9111, 0.6949, 0.5038], ["Al", 0.6124, 0.4546, 0.3115], ["Al", 0.6156, 0.1226, 0.4436], ["N", 0.1709, 0.8966, 0.6804], ["N", 0.9043, 0.4273, 0.5391], ["N", 0.4397, 0.4249, 0.4247], ["Al", 0.1428, 0.2941, 0.7128], ["N", 0.5227, 0.6988, 0.3695], ["N", 0.969, 0.0014, 0.4903], ["N", 0.1825, 0.8302, 0.869], ["Al", 0.1387, 0.1692, 0.4725], ["N", 0.775, 0.1323, 0.2949], ["Al", 0.7259, 0.829, 0.6231], ["Al", 0.011, 0.9323, 0.67], ["Al", 0.2108, 0.5809, 0.2488], ["Al", 0.1559, 0.9409, 0.8184], ["N", 0.4812, 0.0605, 0.5], ["N", 0.8484, 0.1529, 0.8389], ["Al", 0.0759, 0.6714, 0.8256], ["Al", 0.3194, 0.0313, 0.4648], ["N", 0.0255, 0.4488, 0.2596], ["N", 0.1051, 0.6147, 0.7057], ["N", 0.2294, 0.8225, 0.4724], ["Al", 0.0505, 0.5209, 0.592], ["N", 0.231, 0.5554, 0.421], ["Al", 0.863, 0.5105, 0.4866], ["N", 0.5182, 0.8315, 0.5343], ["Al", 0.6374, 0.859, 0.4079], ["Al", 0.805, 0.0582, 0.7303], ["Al", 0.0122, 0.1573, 0.3643], ["Al", 0.3225, 0.6398, 0.3628], ["N", 0.3361, 0.1009, 0.2235], ["Al", 0.4421, 0.9436, 0.7719], ["Al", 0.6424, 0.2354, 0.7327], ["Al", 0.0941, 0.7486, 0.5187], ["N", 0.08, 0.1917, 0.2947], ["N", 0.1632, 0.1425, 0.6849], ["N", 0.0376, 0.2772, 0.4673], ["Al", 0.0476, 0.4119, 0.4189], ["Al", 0.2237, 0.2578, 0.8333], ["Al", 0.4496, 0.1803, 0.5396], ["Al", 0.7641, 0.9576, 0.3144], ["Al", 0.8934, 0.5024, 0.2695], ["N", 0.4956, 0.9691, 0.8381], ["Al", 0.9521, 0.422, 0.6998], ["N", 0.5177, 0.9657, 0.202], ["N", 0.1553, 0.1582, 0.4002], ["Al", 0.9643, 0.2825, 0.2912], ["N", 0.6407, 0.0666, 0.7464], ["N", 0.985, 0.8808, 0.2186], ["Al", 0.4577, 0.3754, 0.4888], ["Al", 0.5509, 0.874, 0.6839], ["H", 0.3758, 0.5505, 0.1953], ["H", 0.8061, 0.5346, 0.1829], ["H", 0.3959, 0.182, 0.2002], ["H", 0.9774, 0.9208, 0.1853], ["H", 0.8621, 0.1713, 0.8767], ["H", 0.9066, 0.4462, 0.865], ["H", 0.4158, 0.6777, 0.9263], ["H", 0.1532, 0.8428, 0.9038]]}, "structure_after_r2scan": {"lattice_angstrom": [[11.0, 0.0, 0.0], [-5.5, 9.526, 0.0], [0.0, 0.0, 26.74]], "sites_fractional": [["Mo", 0.1882, 0.6896, 0.0455], ["S", 0.8547, 0.3574, 0.9872], ["S", 0.8546, 0.3572, 0.1045], ["Mo", 0.3545, 0.0245, 0.0457], ["S", 0.021, 0.6894, 0.9873], ["S", 0.0229, 0.6926, 0.1039], ["Mo", 0.1881, 0.1912, 0.0455], ["S", 0.855, 0.8572, 0.9868], ["S", 0.8566, 0.8593, 0.1036], ["Mo", 0.3541, 0.5244, 0.0471], ["S", 0.0215, 0.1913, 0.9868], ["S", 0.021, 0.1903, 0.1041], ["Mo", 0.5226, 0.8595, 0.047], ["S", 0.1882, 0.5228, 0.9877], ["S", 0.1864, 0.5233, 0.1048], ["Mo", 0.521, 0.3574, 0.0456], ["S", 0.1894, 0.0256, 0.9868], ["S", 0.1877, 0.0247, 0.1038], ["Mo", 0.6907, 0.6912, 0.0463], ["S", 0.3548, 0.3594, 0.9875], ["S", 0.3541, 0.3564, 0.1047], ["Mo", 0.8547, 0.0244, 0.045], ["S", 0.5246, 0.6917, 0.9906], ["S", 0.5245, 0.6929, 0.1053], ["Mo", 0.6879, 0.1906, 0.0458], ["S", 0.3562, 0.8579, 0.9878], ["S", 0.3519, 0.8566, 0.1044], ["Mo", 0.8544, 0.5235, 0.046], ["S", 0.5212, 0.1909, 0.9871], ["S", 0.5215, 0.1907, 0.1043], ["Mo", 0.0228, 0.8587, 0.045], ["S", 0.6884, 0.524, 0.9874], ["S", 0.687, 0.5225, 0.1041], ["Mo", 0.0213, 0.3575, 0.0457], ["S", 0.687, 0.0238, 0.9872], ["S", 0.6905, 0.0263, 0.1045], ["Al", 0.5871, 0.7042, 0.517], ["N", 0.5891, 0.3715, 0.531], ["Al", 0.98, 0.0618, 0.5607], ["Al", 0.1114, 0.7109, 0.4136], ["N", 0.3967, 0.8027, 0.7269], ["N", 0.9693, 0.2681, 0.7397], ["Al", 0.4204, 0.8663, 0.4828], ["Al", 0.3234, 0.4872, 0.454], ["N", 0.5909, 0.8411, 0.275], ["N", 0.1459, 0.2329, 0.5713], ["Al", 0.3507, 0.8146, 0.8639], ["N", 0.9637, 0.6837, 0.2962], ["N", 0.5154, 0.9268, 0.4206], ["N", 0.6835, 0.7464, 0.4553], ["Al", 0.6648, 0.1128, 0.8207], ["Al", 0.7597, 0.3578, 0.5936], ["O", 0.9967, 0.3096, 0.3623], ["N", 0.4007, 0.326, 0.8142], ["Al", 0.2571, 0.6152, 0.7462], ["N", 0.4908, 0.0569, 0.3111], ["Al", 0.9089, 0.26, 0.5193], ["Al", 0.5168, 0.353, 0.6637], ["N", 0.8394, 0.9333, 0.7688], ["Al", 0.3587, 0.2467, 0.3894], ["N", 0.3115, 0.1814, 0.493], ["N", 0.8215, 0.0063, 0.3884], ["N", 0.1794, 0.9791, 0.3109], ["N", 0.6947, 0.6902, 0.5711], ["N", 0.5552, 0.4907, 0.7106], ["N", 0.7393, 0.3841, 0.3096], ["Al", 0.3626, 0.121, 0.2914], ["Al", 0.5927, 0.597, 0.4053], ["Al", 0.2608, 0.7807, 0.6818], ["N", 0.7205, 0.568, 0.3726], ["N", 0.6399, 0.1575, 0.5962], ["Al", 0.4483, 0.1897, 0.8138], ["Al", 0.6705, 0.203, 0.3329], ["Al", 0.6495, 0.0414, 0.5406], ["Al", 0.8733, 0.0781, 0.4536], ["N", 0.1018, 0.0683, 0.8374], ["N", 0.6652, 0.2552, 0.3991], ["Al", 0.5193, 0.6584, 0.2995], ["N", 0.2366, 0.6621, 0.8109], ["Al", 0.8035, 0.1573, 0.6258], ["N", 0.337, 0.0602, 0.3995], ["N", 0.5246, 0.7181, 0.6438], ["N", 0.07, 0.7284, 0.5867], ["N", 0.4814, 0.1812, 0.6903], ["N", 0.2345, 0.5649, 0.5876], ["Al", 0.4342, 0.5374, 0.6745], ["Al", 0.9845, 0.3283, 0.8103], ["N", 0.7175, 0.5895, 0.7983], ["Al", 0.2487, 0.2037, 0.6174], ["N", 0.2815, 0.4753, 0.7175], ["N", 0.7526, 0.1261, 0.4828], ["Al", 0.258, 0.5447, 0.8538], ["N", 0.407, 0.3011, 0.3205], ["Al", 0.0336, 0.7336, 0.721], ["Al", 0.04, 0.9972, 0.2768], ["Al", 0.5956, 0.0147, 0.2644], ["N", 0.624, 0.5901, 0.2711], ["N", 0.8438, 0.108, 0.5671], ["Al", 0.8892, 0.744, 0.5706], ["Al", 0.3459, 0.9409, 0.212], ["N", 0.6361, 0.2688, 0.8062], ["Al", 0.5916, 0.4942, 0.5805], ["N", 0.3484, 0.6226, 0.2008], ["Al", 0.9298, 0.0395, 0.8218], ["N", 0.1476, 0.3648, 0.8409], ["N", 0.7367, 0.987, 0.6651], ["Al", 0.4052, 0.95, 0.3697], ["N", 0.311, 0.5343, 0.3025], ["N", 0.4118, 0.5103, 0.5166], ["N", 0.3215, 0.0308, 0.7777], ["Al", 0.537, 0.477, 0.7792], ["N", 0.3301, 0.0916, 0.5973], ["Al", 0.4766, 0.0805, 0.6316], ["Al", 0.2761, 0.4256, 0.5702], ["N", 0.2082, 0.7683, 0.2387], ["Al", 0.1494, 0.9886, 0.3788], ["Al", 0.4033, 0.7347, 0.5926], ["N", 0.9131, 0.3615, 0.6356], ["Al", 0.2871, 0.0763, 0.7137], ["Al", 0.7814, 0.4378, 0.3812], ["N", 0.007, 0.8158, 0.4041], ["N", 0.3813, 0.8766, 0.6284], ["Al", 0.1577, 0.7978, 0.3047], ["N", 0.3729, 0.6782, 0.8943], ["N", 0.4066, 0.4002, 0.6205], ["N", 0.8562, 0.583, 0.2134], ["N", 0.8643, 0.8662, 0.3072], ["Al", 0.7753, 0.4578, 0.7973], ["N", 0.8764, 0.7416, 0.6987], ["Al", 0.8088, 0.7155, 0.2548], ["Al", 0.8821, 0.7361, 0.3488], ["N", 0.0213, 0.7748, 0.7866], ["N", 0.2465, 0.765, 0.3584], ["Al", 0.8896, 0.816, 0.4594], ["Al", 0.8411, 0.763, 0.7701], ["Al", 0.4972, 0.7931, 0.2139], ["Al", 0.2175, 0.8986, 0.6104], ["N", 0.9364, 0.4739, 0.8305], ["N", 0.7958, 0.4257, 0.7275], ["N", 0.6913, 0.4565, 0.6296], ["Al", 0.7469, 0.5494, 0.6927], ["Al", 0.2651, 0.3451, 0.3035], ["N", 0.9483, 0.5152, 0.4255], ["N", 0.9358, 0.911, 0.6071], ["Al", 0.0305, 0.7379, 0.221], ["N", 0.9085, 0.6898, 0.5043], ["Al", 0.6104, 0.4511, 0.3114], ["Al", 0.615, 0.1192, 0.4441], ["N", 0.1713, 0.895, 0.6814], ["N", 0.904, 0.4248, 0.5401], ["N", 0.4369, 0.4206, 0.4248], ["Al", 0.1424, 0.2922, 0.7146], ["N", 0.5223, 0.6966, 0.3693], ["N", 0.9675, 0.9969, 0.4912], ["N", 0.183, 0.8272, 0.87], ["Al", 0.1368, 0.1631, 0.4718], ["N", 0.7723, 0.1273, 0.2955], ["Al", 0.724, 0.826, 0.623], ["Al", 0.0106, 0.9287, 0.6706], ["Al", 0.2073, 0.5764, 0.2491], ["Al", 0.1559, 0.9392, 0.8192], ["N", 0.4803, 0.0574, 0.5008], ["N", 0.8482, 0.1526, 0.841], ["Al", 0.0764, 0.6697, 0.8265], ["Al", 0.3177, 0.0279, 0.4657], ["N", 0.0225, 0.4439, 0.2595], ["N", 0.1055, 0.6141, 0.7069], ["N", 0.2276, 0.8195, 0.4736], ["Al", 0.0491, 0.515, 0.5929], ["N", 0.229, 0.5511, 0.4209], ["Al", 0.8579, 0.505, 0.4874], ["N", 0.5175, 0.8286, 0.5349], ["Al", 0.6356, 0.8551, 0.4087], ["Al", 0.7995, 0.0533, 0.7314], ["Al", 0.0092, 0.1526, 0.3646], ["Al", 0.3215, 0.6368, 0.3631], ["N", 0.337, 0.0991, 0.2229], ["Al", 0.4454, 0.946, 0.7723], ["Al", 0.6433, 0.2372, 0.7348], ["Al", 0.0915, 0.7401, 0.5192], ["N", 0.0779, 0.1884, 0.2951], ["N", 0.1628, 0.1405, 0.6864], ["N", 0.0384, 0.2741, 0.4682], ["Al", 0.0449, 0.4078, 0.4193], ["Al", 0.2234, 0.2554, 0.8355], ["Al", 0.4485, 0.1779, 0.5399], ["Al", 0.7597, 0.9518, 0.3152], ["Al", 0.8894, 0.4964, 0.269], ["N", 0.4938, 0.9748, 0.8394], ["Al", 0.9518, 0.4203, 0.7013], ["N", 0.5161, 0.9623, 0.2013], ["N", 0.1544, 0.1553, 0.4], ["Al", 0.9616, 0.2783, 0.2917], ["N", 0.6432, 0.0706, 0.7494], ["N", 0.981, 0.8777, 0.2193], ["Al", 0.4558, 0.3728, 0.4892], ["Al", 0.5422, 0.8677, 0.6808], ["H", 0.3741, 0.5464, 0.1956], ["H", 0.8048, 0.5333, 0.1818], ["H", 0.4079, 0.1792, 0.2011], ["H", 0.9763, 0.9143, 0.1849], ["H", 0.8627, 0.1715, 0.8787], ["H", 0.9064, 0.4471, 0.8671], ["H", 0.4442, 0.6866, 0.9195], ["H", 0.1538, 0.8416, 0.9045]]}, "definitions": "The barrier for holes is the channel's valence edge less the insulator's, and that for electrons is the insulator's conduction edge less the channel's. By our own rule, the glass's valence edge passes over one filled level for every 20 anions, which in oxides usually puts it 0.2 to 0.7 eV under the highest, and with nitrogen can put it further. Its conduction edge passes over up to as many empty levels that are spread over fewer than ten atoms.", "run_times": ["r²SCAN and HSE06 on the channel in our DFT code, 2 runs (3 to 12 atoms): 8 to 30 s each on 16 vCPUs (AMD EPYC, Intel Xeon).", "melt, quench and vibrations of the glass with PET-MAD, 6 runs (142 atoms): 3,089 to 3,964 s each on 4 vCPUs (AMD EPYC).", "r²SCAN relaxation of the glass in our DFT code, 6 runs (142 atoms): 77 to 174 s each on 16 vCPUs (AMD EPYC, Intel Xeon).", "levels of the glass in our DFT code, once with HSE06 and twice with dielectric-dependent PBE0, 6 runs (142 atoms): 147 to 551 s each on 16 vCPUs (AMD EPYC, Intel Xeon).", "melt and quench of the film with PET-MAD, 16 runs (169 atoms): 2,270 to 3,282 s each on 4 vCPUs (AMD EPYC).", "relaxation of the sheet on the film with PET-MAD and D3, 16 runs (205 atoms): 475 to 1,348 s each on 4 vCPUs (AMD EPYC).", "r²SCAN+rVV10 relaxation of the stack in our DFT code, 16 runs (205 atoms): 54 to 188 s each on 16 vCPUs (AMD EPYC, Intel Xeon)."]}